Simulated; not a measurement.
{"material": "amorphous Zr₀.₆Sn₀.₄O₂ on 3C-SiC", "family": "amorphous insulators on silicon, germanium and other cubic channels", "design": {"channel": "3C-SiC", "host": "Zr", "guest": "Sn", "share": 0.4, "nitrogen": 0}, "what": "band alignment of amorphous Zr₀.₆Sn₀.₄O₂ and 3C-SiC(001), as the mean of 10 stacks", "method": "A stack is periodic, with two abrupt interfaces on 3C-SiC(001), and has no native oxide, interlayer, hydrogen or fixed charge. Both of the channel's faces end in Si. The insulator has just enough extra anions to take the electrons of the faces' cut bonds. The insulator was melted and quenched between the faces by the learned potential PET-MAD, with every mass set to 25 u, under restraints that keep the channel whole, its back bonds free of anions, the anions apart and the film unpolarised. Then r²SCAN relaxed it for up to about eight steps at one k-point, with the channel's inner planes held, and lined up the two sides by the potentials at their atoms. The insulator's edges are medians over 6 cells of the glass alone, which PET-MAD quenched and r²SCAN relaxed. They are from PBE0 with 1/ε∞ of exact exchange, in one snapshot of PET-MAD's zero-point and 300 K vibrations. The channel's edges are HSE06's at r²SCAN's lattice, with the valence edge raised as spin–orbit coupling raises r²SCAN's. The code is our DFT code, but for the channel's lattice and spin–orbit shift and the glass's ε∞, which are VASP's. The optical permittivity is from r²SCAN in VASP.", "check_against_measurements": {"summary": "This method failed its check, against internal photoemission from one group on 12 channels and photoemission from seven groups on silicon. Between channels, a change in the insulator's conduction edge over the channel's valence edge was 0.68 eV off (root mean square), where 0.5 was allowed and predicting no change gives 0.70. A change of insulator was 0.69 eV off for electrons, against 0.64, and 0.87 for holes, against 0.92. Without silica, both were about twice as far off as predicting no change. Against internal photoemission, the conduction edges of insulators other than silica lay 0.5 eV too low on silicon, on average, and 0.5 eV too high on germanium. Barriers for holes were 0.7 eV too high on average, and Al₂O₃'s and HfO₂'s on silicon 0.9 to 2.3 eV too high. Nine of the alloy channels weren't compared, SiGe among them. The channel's gap, which the barrier for electrons subtracts, is unchecked, as are the density, the permittivity and the bonds.", "properties": {}}, "caveats": ["The potential feels no long-range field, and it sets where the ions near the interface end up, and so the interface's dipole. Melting eight pairs again in r²SCAN moved their mean barriers by up to 0.7 eV, and the standard errors leave that out.", "A stack has a gap if r²SCAN gives it over 0.3 eV at its one k-point. The others are averaged in, and the mean is unsound if they are the majority.", "By our own rule, a cell is partly crystallised if its cations' strongest Bragg peak is over half a perfect crystal's. Glassy ones have 0.15 to 0.4 of it, and some lie between.", "The hybrid's gaps of these glasses can miss those of real films by about 2 eV either way. Silica's is 9.9 eV against a measured 8.9 (Afanas'ev and Stesmans, 2000)."], "percent_of_stacks_with_a_gap": 80.0, "channel_gap_ev": 2.221, "values": {"electron_barrier_ev": 0.637, "hole_barrier_ev": 1.774, "insulator_gap_ev": 4.632, "density_g_cm3": 5.477, "optical_permittivity": 4.143}, "standard_errors_of_sampling": {"electron_barrier_ev": 0.194, "hole_barrier_ev": 0.161, "insulator_gap_ev": 0.145, "density_g_cm3": 0.059, "optical_permittivity": 0.05}, "standard_deviation_between_stacks_ev": 0.494, "with_the_glass_edges_from": {"r2scan": {"electron_barrier_ev": 0.083, "hole_barrier_ev": 0.848}, "hse06": {"electron_barrier_ev": 0.361, "hole_barrier_ev": 1.602}, "dielectric_dependent_pbe0_at_rest": {"electron_barrier_ev": 0.666, "hole_barrier_ev": 1.944}}, "partly_crystallised_but_counted_with_the_rest": {"stacks": "0 of 10", "cells_of_the_glass": "0 of 6"}, "definitions": "The barrier for holes is the channel's valence edge less the insulator's, and that for electrons is the insulator's conduction edge less the channel's. By our own rule, the glass's valence edge passes over one filled level for every 20 anions, which in oxides usually puts it 0.2 to 0.7 eV under the highest, and with nitrogen can put it further. Its conduction edge passes over up to as many empty levels that are spread over fewer than ten atoms.", "run_times": ["r²SCAN and HSE06 on the channel's crystal in our DFT code (8 atoms): 9 s on 16 vCPUs (AMD EPYC).", "melt, quench and vibrations of the glass with PET-MAD, 6 runs (105 atoms): 2,635 to 2,782 s each on 4 vCPUs (AMD EPYC).", "r²SCAN relaxation of the glass in our DFT code, 6 runs (105 atoms): 156 to 496 s each on 16 vCPUs (AMD EPYC, Intel Xeon).", "levels of the glass in our DFT code, once with HSE06 and twice with dielectric-dependent PBE0, 6 runs (105 atoms): 268 to 823 s each on 16 vCPUs (AMD EPYC, Intel Xeon).", "melt and quench of the insulator on the channel with PET-MAD, 10 runs (231 atoms): 689 to 1,535 s each on 16 vCPUs (AMD EPYC, Intel Xeon).", "r²SCAN relaxation of the stack in our DFT code, 10 runs (231 atoms): 81 to 292 s each on 16 vCPUs (AMD EPYC, Intel Xeon)."]}